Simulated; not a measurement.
{"property": "capture of carriers at a defect's level", "host": "wurtzite GaN", "formula": "GaN", "space_group": "P6_3mc", "defect": "P on a site of N next to a vacancy of Ga", "symbol": "P_N–v_Ga", "level": "(-1/-2)", "series": ["Capture at the levels of P_N–v_Ga in wurtzite GaN", "Capture at the (-1/-2) level of P_N in wurtzite GaN, alone and with a neighbouring defect", "Capture at the (-1/-2) level of v_Ga in wurtzite GaN, alone and with a neighbouring defect"], "method": "Every value is calculated by DFT, and not measured, in our plane-wave PAW DFT code. Each is under its method's name: the screened hybrid HSE06; DD-r²SCAN, which is r²SCAN with a share of 1/ε∞ = 0.184 of unscreened exact exchange; the middle-range hybrid HISS; or plain r²SCAN, whose gap is too narrow. The cell has 156 sites, on r²SCAN's lattice, with one mean-value k-point and smooth cutoffs centred on 480 eV (HSE06 and HISS) and 510 eV (DD-r²SCAN and r²SCAN). Each charge's start came from a search of many sites, shapes and spins in r²SCAN and HSE06, on an earlier build. HSE06 relaxed those starts. To find two states that a downhill path joins, one charge's structure is then given the other charge and relaxed. Each method relaxed both states at those spins, and followed each along the line through the minima, with closed shells kept unpolarised. Lower electronic states were searched for at both minima's structures, and not at the other points. The points take a looser SCF tolerance than the default, which moved a test's energy by under 0.2 meV. Where the carrier leaves its orbital on the defect, the difference of the two curves is extended as a straight line. Levels have Kumagai and Oba's correction (Phys. Rev. B 89, 195205), and count from that method's own band edges. The ions beyond the cell are added, as a second vibration that a point charge displaces, to the relaxation energies, Huang–Rhys factors, light, barriers and cross-sections. Cross-sections follow Alkauskas, Yan and Van de Walle (Phys. Rev. B 90, 075202), on each method's anharmonic curves. All take HSE06's electron–phonon coupling with the bands within 26 meV of the edge, uncorrected for the cell's charge, and a point charge's Sommerfeld factor at HSE06's harmonic mean mass. That analysis is by our own code. There is no spin–orbit coupling, dispersion term, vibrational entropy or narrowing of the gap by vibrations.", "lab_check": {"result": "This kind missed most of the marks that were set before it was compared with measurements. Only its levels passed. The figures are HSE06's, mostly for Si, Ge and GaN, and no gate oxide or silicon nitride was checked.", "levels": "Passed in HSE06 and DD-r²SCAN, and missed in the other two. 55 of 57 were found, and missed by 0.13 eV on average (10% of the gap), and by up to 0.67. DD-r²SCAN's missed by 0.13, HISS's by 0.18 and r²SCAN's by 0.28. Differences within a host missed by 0.14 eV, which is 90% of their mean size, though those over 0.2 eV had the right sign in 93% of pairs. The only three in oxides (Ga₂O₃ and ZnO) were all about 0.4 eV too shallow (34 to 71% of their depth). HSE06's gaps of GaN and AlN are 8% too narrow, and the other hybrids' 5 to 16% too wide. Oxides' gaps may be further off.", "relaxation_energies": "Missed. 20 were too large by 0.17 eV on average (53% of the measured mean), as an offset and not a factor, and the other hybrids' were larger still. In GaN about 0.07 eV of that comes from how the measured ones are defined. Changes within a host were good to 28%, and those over 0.1 eV had the right sign in 96% of pairs. Ten phonon energies were 37% too low, largely as they leave out the ions beyond the cell.", "light": "Missed. All 16 energies were too low, by 0.45 eV on average (17%; DD-r²SCAN's missed by 12% and HISS's by 11%) and by up to 1.3 in ZnO, though changes over 0.2 eV within a host all had the right sign. Ten widths in GaN were within 11% on average, but their order was unreliable.", "cross_sections": "Missed badly. 30 of 44 got a value. The 16 that release under three times their relaxation energy were off by a median factor of 10, and by up to 10⁵. The other 14 were off by a median factor of about 6,000, and by up to 10¹⁰ or more, nearly all too low, as were all 7 at attractive centres.", "barriers": "Missed. The cross-sections' own had a value for only 11, which missed by 0.02 eV on average, or as much as their size. Of the 16 classical barriers on the curves, 8 were under 0.1 eV, and the rest were 0.12 to 2.3 eV. So a high barrier or a small cross-section here doesn't show that the real capture is slow."}, "known_error": "A random sample, of 69 levels of 25 defects, was repeated in HSE06 in a cell about twice as large, at one k-point. In gaps over 2 eV the levels moved by 0.3% of the gap on average, the relaxation energies by 1.5% of their mean and the barriers by 5% of theirs. In narrower gaps those were 1.3%, 7% and 27%, the last mostly in a few cases. Cross-sections typically moved under twofold, but at worst by over 10⁵ (in Ge). By the later, fuller set of those repeats, about one in nine distances between the minima, and one in seven Huang–Rhys factors, moved by 10% or more. Searching 26 crossings in all coordinates changed their barriers by about 20% of their mean, and lowered 5 by over 0.1 eV. In a small cell, VASP's HSE06 repeated 172 sums of the two relaxation energies to 0.3% of their mean in the wider gaps, and to 0.5% in the narrower. In one more it ended in another electronic state, and was 55% higher. A barrier that rests on an extended curve is rough. Searching 61 defects again, with three times the random moves, found a lower state at 7 of their 183 stable charges (4%).", "definitions": "Q is the mass-weighted distance along the straight line from the higher charge's minimum (x = 0) to the lower's (x = 1). A charge's relaxation energy is its energy at the other's structure above its own minimum. Its phonon energy is from the cell's curvature along Q about that minimum, and its Huang–Rhys factor counts the phonons in its relaxation. A barrier on the curves is the least classical energy at which the two states meet, with the carrier at its band's edge. Tunnelling or a crossing off the line can make a real activation energy far lower, and a repulsive centre's field adds to it. Marcus's is (released − λ)²/4λ, for the mean relaxation energy λ, where the two are within twofold. A capture is inverted if it releases more than the final charge's relaxation energy. Light's energies are vertical ones, between the level and that band's edge. They're given where they lie in the gap and both charges keep the carrier on the defect, and don't show that it glows. A width is at half height, for a Gaussian. It takes one vibration along the line for all those in the cell, and so is narrower than they would give wherever soft and stiff ones both take part. A cross-section is for direct capture by many phonons alone, into one final structure, and is the coefficient over √(3kT/m), with the density-of-states mass. It leaves out capture through excited or hydrogen-like states, other vibrations, Auger capture and light, so a real one can be far larger. The carrier is taken to be in its band, though many oxides trap holes by themselves. A host's atom between the sites, with an empty site beside it, has sometimes just swung aside by about 1 Å, with its bonds whole. A small v is a vacancy.", "notes_with_values_in_HSE06_unless_they_name_another_method": ["Some of these results are doubtful; see the notes after them."], "band_gap_eV": {"HSE06": 3.21, "DD-r²SCAN": 3.69, "HISS": 4.06, "r²SCAN": 2.36}, "level_above_valence_band_eV": {"HSE06": 2.4, "DD-r²SCAN": 2.43, "HISS": 2.58, "r²SCAN": 1.77}, "distance_between_the_minima_u½Å": {"HSE06": 3.99, "DD-r²SCAN": 4.16, "HISS": 4.48, "r²SCAN": 3.6}, "longest_move_of_an_atom_Å": {"HSE06": 0.51, "DD-r²SCAN": 0.53, "HISS": 0.57, "r²SCAN": 0.45}, "part_of_each_relaxation_energy_from_ions_beyond_the_cell_eV": 0.14, "states": [{"charge": -1, "net_spin_μB": 0, "structure_in_HSE06": "One P lies 0.92 Å from a 4-fold site of N, with 1 N at 1.95 Å and 3 Ga at 2.33 to 2.55 Å. A 4-fold site of Ga is empty, 1.09 Å from the P.", "relaxation_energy_eV": {"HSE06": 0.75, "DD-r²SCAN": 0.69, "HISS": 0.96, "r²SCAN": 0.47}, "phonon_energy_meV": {"HSE06": 39, "DD-r²SCAN": 37, "HISS": 45, "r²SCAN": 20}, "Huang_Rhys_factor": {"HSE06": 17.0, "DD-r²SCAN": 16.0, "HISS": 20.0, "r²SCAN": 18.0}}, {"charge": -2, "net_spin_μB": 1, "structure_in_HSE06": "One P lies 0.60 Å from a 4-fold site of N, with 3 Ga at 2.28 to 2.29 Å and 3 N at 2.83 to 2.85 Å. A 4-fold site of Ga is empty, 1.34 Å from the P.", "relaxation_energy_eV": {"HSE06": 1.2, "DD-r²SCAN": 1.35, "HISS": 1.57, "r²SCAN": 1.06}, "phonon_energy_meV": {"HSE06": 26, "DD-r²SCAN": 27, "HISS": 29, "r²SCAN": 26}, "Huang_Rhys_factor": {"HSE06": 42.0, "DD-r²SCAN": 46.0, "HISS": 51.0, "r²SCAN": 37.0}}], "electron_capture": {"reaction": "P_N–v_Ga(-1) + e⁻ → P_N–v_Ga(-2)", "centre": "repulsive", "energy_released_eV": {"HSE06": 0.81, "DD-r²SCAN": 1.26, "HISS": 1.48, "r²SCAN": 0.6}, "barrier_on_the_curves_eV": {"HSE06": 0.05, "DD-r²SCAN": 0.0, "HISS": 0.0, "r²SCAN": 0.04}, "Marcus's_barrier_eV": {"HSE06": 0.01, "DD-r²SCAN": 0.01, "HISS": 0.01}, "absorbed_light_that_frees_the_carrier_eV": {"HSE06": 1.56, "DD-r²SCAN": 1.95, "HISS": 2.44, "r²SCAN": 1.07}, "direct_multiphonon_cross_section_at_300_K_cm²": {"HSE06": 3.7e-19, "DD-r²SCAN": 2.3e-18, "HISS": 2.9e-18, "r²SCAN": 2.6e-19}, "its_range_among_the_hybrids_in_decades": 0.9, "in_HSE06": {"coupling_eV_per_u½Å": 0.0019, "coupling_taken_at": "P_N–v_Ga(-2)", "Sommerfeld_factor_at_300_K": 0.034, "coefficient_at_300_K_cm³_per_s": 9.6e-12, "cross_section_cm²": {"150 K": 8.1e-20, "450 K": 7.2e-19}, "its_activation_energy_near_300_K_eV": 0.05}}, "hole_capture": {"reaction": "P_N–v_Ga(-2) + h⁺ → P_N–v_Ga(-1)", "centre": "attractive", "energy_released_eV": {"HSE06": 2.4, "DD-r²SCAN": 2.43, "HISS": 2.58, "r²SCAN": 1.77}, "barrier_on_the_curves_eV": {"HSE06": "not found, as the level stops moving", "DD-r²SCAN": "not found, as the level stops moving", "HISS": "not found, as the level stops moving"}, "Marcus's_barrier_eV": {"HSE06": 0.52, "DD-r²SCAN": 0.48, "HISS": 0.34}, "emitted_light_eV": {"HSE06": 1.65, "DD-r²SCAN": 1.74, "HISS": 1.61, "r²SCAN": 1.3}, "its_width_at_0_K_eV": {"HSE06": 0.31, "DD-r²SCAN": 0.31, "HISS": 0.31, "r²SCAN": 0.3}, "doubts_on_the_cross_section": "An attractive centre often captures much faster through its hydrogen-like states.", "direct_multiphonon_cross_section_at_300_K_cm²": {"r²SCAN": 1.4e-21}, "in_HSE06": {"coupling_eV_per_u½Å": 0.025, "coupling_taken_at": "P_N–v_Ga(-1)", "Sommerfeld_factor_at_300_K": 23.0}}, "agreement_between_methods": {"the_level_lies": {"in the gap's upper half": "HSE06, DD-r²SCAN, HISS and r²SCAN"}, "the_electron's_capture_is": {"not inverted": "HSE06, DD-r²SCAN, HISS and r²SCAN"}, "the_hole's_capture_is": {"inverted": "HSE06, DD-r²SCAN, HISS and r²SCAN"}, "range_of_λ_among_the_hybrids_as_percent_of_its_mean": 27}, "atoms_in_HSE06": {"orbital_that_takes_the_carrier": "By Löwdin's projections at x = 0.4 and one k-point, which can make like atoms differ, it has 33% on P1 (mostly p), 18% on N1 (mostly p), 8% on Ga3 (mostly p), 6% on N3 (mostly p) and 6% on N2 (mostly p), and 3% on the half of the atoms that is furthest from the defect.", "bonds_and_near_distances_that_change_most_Å_from_-1_to_-2": ["N1–P1 1.945 → 2.840", "N3–N1 3.138 → 3.473", "N1–N2 3.123 → 3.450", "Ga3–P1 2.547 → 2.280", "Ga4–N1 2.128 → 1.869", "N1–Ga5 1.991 → 1.866", "Ga6–N1 1.995 → 1.871", "N3–P1 2.731 → 2.848", "N4–Ga7 1.982 → 1.924"], "shortest_distances_between_a_vacancy's_neighbours_Å": ["N–P 1.95 → 2.84 (3.18 in the perfect crystal)", "N–P 2.74 → 2.83 (3.18 in the perfect crystal)", "N–P 2.73 → 2.85 (3.18 in the perfect crystal)", "N–N 3.12 → 3.45 (3.18 in the perfect crystal)", "N–N 3.14 → 3.47 (3.18 in the perfect crystal)", "N–N 3.44 → 3.46 (3.18 in the perfect crystal)"], "columns": "atom | place at x = 0, in Å from the defect's middle | move to x = 1, in Å | moments at x = 0 and 1, in μB | Bader charges likewise", "nearest_atoms": ["P1 | -0.36 -0.34 -0.23 | -0.38 0.05 0.02 | 0.00 0.39 | -0.17 -0.69", "N1 | 1.56 -0.59 -0.42 | 0.50 -0.09 -0.05 | 0.00 0.11 | -1.58 -1.61", "N2 | 0.35 2.29 -0.48 | -0.02 0.02 0.01 | 0.00 0.11 | -1.62 -1.61", "N3 | 0.35 0.31 2.33 | -0.02 0.01 0.03 | 0.00 0.10 | -1.63 -1.62", "Ga1 | -1.11 -2.48 0.29 | -0.05 0.01 0.01 | 0.00 0.04 | 1.46 1.46", "Ga2 | -1.11 -0.55 -2.44 | -0.04 0.02 -0.01 | 0.00 0.03 | 1.45 1.47", "Ga3 | -2.71 0.46 0.32 | -0.12 -0.03 -0.01 | 0.00 0.04 | 1.50 1.46", "Ga4 | 3.35 0.36 0.24 | 0.14 -0.04 -0.03 | 0.00 0.01 | 1.66 1.68", "Ga5 | 1.89 -2.44 0.24 | 0.07 0.04 -0.02 | 0.00 0.00 | 1.68 1.69", "Ga6 | 1.88 -0.56 -2.39 | 0.08 -0.01 0.05 | 0.00 0.00 | 1.68 1.69", "N4 | 5.01 -0.56 -0.39 | 0.15 -0.01 -0.01 | 0.00 0.01 | -1.68 -1.69", "Ga7 | 6.66 0.34 0.23 | 0.07 0.00 0.00 | 0.00 0.00 | 1.68 1.68"]}, "curves_in_HSE06": {"columns": "x | Q in u½Å | the cell's energy in eV above its own minimum, of P_N–v_Ga(-1) | of P_N–v_Ga(-2). Brackets mark a point that the curve leaves out, as one charge's electrons are changing their state there or before it, and a dash one that wasn't obtained.", "points": ["-0.58 | -2.30 | 2.700 | (4.510)", "-0.47 | -1.90 | 1.463 | (3.214)", "-0.35 | -1.39 | 0.609 | 2.239", "-0.31 | -1.24 | 0.446 | 2.029", "0.00 | 0.00 | 0.000 | 1.057", "0.20 | 0.80 | 0.070 | 0.696", "0.40 | 1.60 | 0.198 | 0.406", "0.60 | 2.40 | 0.322 | 0.188", "0.80 | 3.20 | 0.448 | 0.049", "1.00 | 3.99 | 0.605 | 0.000", "1.34 | 5.36 | 1.047 | 0.172", "1.63 | 6.49 | 1.667 | 0.631", "1.90 | 7.60 | 2.574 | 1.424", "2.18 | 8.72 | 3.859 | 2.624"]}, "host_crystal": {"primitive_cell_Å": ["3.1839 0.0000 0.0000", "-1.5920 2.7574 0.0000", "0.0000 0.0000 5.1846"], "supercell_matrix": [[3, -1, 1], [-2, -3, 2], [1, -2, -2]], "nearest_image_Å": 12.6, "means_over_directions_in_r²SCAN": {"optical_permittivity": 5.43, "static_permittivity": 9.95, "mean_longitudinal_optical_phonon_meV": 91}, "masses_of_one_band_and_valley_in_HSE06": {"electron": {"density_of_states": 0.2, "harmonic_mean": 0.2}, "hole": {"density_of_states": 1.4, "harmonic_mean": 0.51}}}, "notes_on_the_results": {"notes_with_values_in_HSE06_unless_they_name_another_method": ["The search for starts, in HSE06 or r²SCAN, met a state well under its own lowest P_N–v_Ga(-1), at this charge or another, in which the host had rearranged further or another defect had formed. That state wasn't taken as a start.", "At the other charge's structure P_N–v_Ga(-1) has a lower electronic state than the one whose values are given: by 0.05 eV in HSE06 (net spin 0 μB), 0.11 eV in DD-r²SCAN (net spin 0 μB) and 0.17 eV in HISS (net spin 0 μB).", "The search for starts, in HSE06 or r²SCAN, met a state a little under its own lowest P_N–v_Ga(-2), at this charge or another, in which the host had rearranged further or another defect had formed. That state wasn't taken as a start.", "In HSE06, DD-r²SCAN and HISS the level stops moving along the line before it reaches the valence band. An excited state, which an extended curve may follow, or other motions could still take it there, so this doesn't show that holes are captured slowly."]}, "run_times": ["HSE06 relaxation and search for lower electronic states in our DFT code, 3 runs (155 atoms): 20 to 26 s each on one H100.", "HSE06 in our DFT code: both charges' relaxations, the points of both curves, and the searches for lower electronic states (155 atoms): 196 s on one H100.", "HSE06 relaxation of the perfect supercell, and band edges in the primitive cell, in our DFT code (156 atoms): 19 s on one H200.", "HSE06 electron–phonon couplings with the band edges in our DFT code (155 atoms): 126 s on one H100.", "DD-r²SCAN in our DFT code: both charges' relaxations, the points of both curves, and the searches for lower electronic states (155 atoms): 242 s on one H100.", "DD-r²SCAN relaxation of the perfect supercell, and band edges in the primitive cell, in our DFT code (156 atoms): 17 s on one H200.", "HISS in our DFT code: both charges' relaxations, the points of both curves, and the searches for lower electronic states (155 atoms): 271 s on one H100.", "HISS relaxation of the perfect supercell, and band edges in the primitive cell, in our DFT code (156 atoms): 28 s on one H200.", "r²SCAN in our DFT code: both charges' relaxations, the points of both curves, and the searches for lower electronic states (155 atoms): 1,208 s on 32 vCPUs (AMD EPYC 9755).", "r²SCAN relaxation of the perfect supercell, and band edges in the primitive cell, in our DFT code (156 atoms): 12 s on one H200."]}